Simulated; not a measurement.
{"series": "Sn on In in InAlP₂", "what_changes": "the dopant's concentration, and with it the shape of its ordered array", "about": "These values are gathered from the members' own records, and the series may have further members that aren't given here. A pair of members is compared in the methods that have both. The methods disagree on it if two put it in opposite orders, each by more than any stated margin, and it's otherwise too close to tell if one is within that margin. Signs are counted likewise. A percentage is null where the mean size is within the margin. Agreement between methods doesn't show that they're right.", "quantities": [{"quantity": "the change in the gap between the host's band edges, at the undoped lattice, in eV", "methods_and_checks": ["Plane-wave PAW calculations in VASP 6.6.1 (our patched build) of ordered supercells with the undoped lattice, on r²SCAN's structures (with rVV10 in a layered host), with no spin–orbit coupling. Our own script unfolds their bands onto the host's. None of these functionals has the carriers' dynamical screening, which narrows a real doped crystal's gap, and only the hybrid has part of their exchange. The gap's narrowing by carriers missed our check: for Si in β-Ga₂O₃ and Zn in GaAs, HSE06 gave only about 12% of that inferred from measurements, and the meta-GGAs about 5%. For 11 isovalent dopants in tetrahedral hosts and In₂O₃, HSE06's change of gap, with the lattice free, always had the measured sign, and a median error of 0.02 eV, or 18% (15 to 34% in the meta-GGAs). It missed our check on the differences between one host's dopants. The array's shape matters. For 147 dopants in two shapes of cell, scaled to one concentration, r²SCAN's change of gap differed by a median of 0.012 eV (28% of it), and for one in ten by over 0.04 eV, or more than its own size. The edges are the host's own, at Γ and at M, and each is the mean of any states that the dopant splits, at one k-point of the cell. Its own states, a split-off one or another valley may lie further into the gap."], "members": [{"member": "3.12% of the In sites (3.4×10²⁰ cm⁻³)", "note": "In LAK it has a moment. In r²SCAN, TASK and LAK its carriers are neither clearly free nor clearly bound. In TASK a band edge isn't well defined. In TASK the conduction edge is another state than in the other methods.", "r²SCAN": -0.024, "LAK": -0.02}, {"member": "6.25% of the In sites (6.8×10²⁰ cm⁻³)", "note": "In HSE06, TASK and LAK it has a moment. In HSE06, r²SCAN, TASK and LAK its carriers are neither clearly free nor clearly bound. In TASK a band edge isn't well defined. In TASK the conduction edge is another state than in the other methods.", "HSE06": -0.029, "r²SCAN": -0.032, "LAK": -0.029}, {"member": "12.5% of the In sites (1.4×10²¹ cm⁻³)", "note": "In HSE06, TASK and LAK it has a moment. In TASK and LAK its carriers are neither clearly free nor clearly bound. In TASK a band edge isn't well defined. In TASK the conduction edge is another state than in the other methods.", "HSE06": -0.055, "r²SCAN": -0.054, "LAK": -0.051}], "agreement": {"margin": 0.01, "all methods": {"on_each_member's_sign": {"agree": 3, "disagree": 0}, "on_each_pair's_order": {"agree": 2, "disagree": 0, "too_close_to_tell": 1}}, "LAK against r²SCAN": {"on_each_member's_sign": {"agree": 3, "disagree": 0}, "on_each_pair's_order": {"agree": 2, "disagree": 0, "too_close_to_tell": 1}, "mean_difference": 0.00333, "mean_absolute_difference_as_percent_of_the_mean_size": 9.1, "mean_absolute_difference_in_changes_between_members_as_percent_of_their_mean_size": 3.3}, "HSE06 against r²SCAN": {"on_each_member's_sign": {"agree": 2, "disagree": 0}, "on_each_pair's_order": {"agree": 1, "disagree": 0}, "mean_difference": 0.001, "mean_absolute_difference_as_percent_of_the_mean_size": 4.7, "mean_absolute_difference_in_changes_between_members_as_percent_of_their_mean_size": 18.2}}}, {"quantity": "the change in the gap once the lattice is free, in eV", "methods_and_checks": ["Plane-wave PAW calculations in VASP 6.6.1 (our patched build) of ordered supercells with the undoped lattice, on r²SCAN's structures (with rVV10 in a layered host), with no spin–orbit coupling. Our own script unfolds their bands onto the host's. None of these functionals has the carriers' dynamical screening, which narrows a real doped crystal's gap, and only the hybrid has part of their exchange. The gap's narrowing by carriers missed our check: for Si in β-Ga₂O₃ and Zn in GaAs, HSE06 gave only about 12% of that inferred from measurements, and the meta-GGAs about 5%. For 11 isovalent dopants in tetrahedral hosts and In₂O₃, HSE06's change of gap, with the lattice free, always had the measured sign, and a median error of 0.02 eV, or 18% (15 to 34% in the meta-GGAs). It missed our check on the differences between one host's dopants. The array's shape matters. For 147 dopants in two shapes of cell, scaled to one concentration, r²SCAN's change of gap differed by a median of 0.012 eV (28% of it), and for one in ten by over 0.04 eV, or more than its own size. The edges are the host's own, at Γ and at M, and each is the mean of any states that the dopant splits, at one k-point of the cell. Its own states, a split-off one or another valley may lie further into the gap. To that is added the undoped host's change of gap, in r²SCAN, under the strain that would free the doped cell."], "members": [{"member": "3.12% of the In sites (3.4×10²⁰ cm⁻³)", "note": "In LAK it has a moment. In r²SCAN, TASK and LAK its carriers are neither clearly free nor clearly bound. In TASK a band edge isn't well defined. In TASK the conduction edge is another state than in the other methods.", "r²SCAN": -0.03, "LAK": -0.025}, {"member": "6.25% of the In sites (6.8×10²⁰ cm⁻³)", "note": "In HSE06, TASK and LAK it has a moment. In HSE06, r²SCAN, TASK and LAK its carriers are neither clearly free nor clearly bound. In TASK a band edge isn't well defined. In TASK the conduction edge is another state than in the other methods.", "HSE06": -0.038, "r²SCAN": -0.041, "LAK": -0.038}, {"member": "12.5% of the In sites (1.4×10²¹ cm⁻³)", "note": "In HSE06, TASK and LAK it has a moment. In TASK and LAK its carriers are neither clearly free nor clearly bound. In TASK a band edge isn't well defined. In TASK the conduction edge is another state than in the other methods.", "HSE06": -0.074, "r²SCAN": -0.073, "LAK": -0.07}], "agreement": {"margin": 0.01, "all methods": {"on_each_member's_sign": {"agree": 3, "disagree": 0}, "on_each_pair's_order": {"agree": 3, "disagree": 0}}, "LAK against r²SCAN": {"on_each_member's_sign": {"agree": 3, "disagree": 0}, "on_each_pair's_order": {"agree": 3, "disagree": 0}, "mean_difference": 0.00367, "mean_absolute_difference_as_percent_of_the_mean_size": 7.6, "mean_absolute_difference_in_changes_between_members_as_percent_of_their_mean_size": 4.7}, "HSE06 against r²SCAN": {"on_each_member's_sign": {"agree": 2, "disagree": 0}, "on_each_pair's_order": {"agree": 1, "disagree": 0}, "mean_difference": 0.001, "mean_absolute_difference_as_percent_of_the_mean_size": 3.5, "mean_absolute_difference_in_changes_between_members_as_percent_of_their_mean_size": 12.5}}}, {"quantity": "the lattice's mean linear strain over the dopants' density, in Å³", "methods_and_checks": [{"for": ["3.12% of the In sites (3.4×10²⁰ cm⁻³)"], "about": "r²SCAN in VASP 6.6.1 (our patched build): the stress of an ordered supercell, relaxed at the undoped lattice, over the host's stiffness. Against measured lattices, for 17 dopants in Si, Ge, diamond, GaAs, GaSb and two oxides, the median error in the strain over the dopants' density was 0.25 Å³, or 9%, with every sign right, which passed our check. In those oxides, Nb's in SrTiO₃ was 1% too large, and Sn's in In₂O₃ 37% too small. It has no layered host."}, {"for": ["6.25% of the In sites (6.8×10²⁰ cm⁻³)", "12.5% of the In sites (1.4×10²¹ cm⁻³)"], "about": "r²SCAN in VASP 6.6.1 (our patched build): the stress of an ordered supercell, relaxed at the undoped lattice, over the host's stiffness. Against measured lattices, for 17 dopants in Si, Ge, diamond, GaAs, GaSb and two oxides, the median error in the strain over the dopants' density was 0.25 Å³, or 9%, with every sign right, which passed our check. In those oxides, Nb's in SrTiO₃ was 1% too large, and Sn's in In₂O₃ 37% too small. It has no layered host. "}], "members": [{"member": "3.12% of the In sites (3.4×10²⁰ cm⁻³)", "note": "In LAK it has a moment. In r²SCAN, TASK and LAK its carriers are neither clearly free nor clearly bound. In TASK a band edge isn't well defined. In TASK the conduction edge is another state than in the other methods.", "r²SCAN": 0.6}, {"member": "6.25% of the In sites (6.8×10²⁰ cm⁻³)", "note": "In HSE06, TASK and LAK it has a moment. In HSE06, r²SCAN, TASK and LAK its carriers are neither clearly free nor clearly bound. In TASK a band edge isn't well defined. In TASK the conduction edge is another state than in the other methods.", "r²SCAN": 0.93}, {"member": "12.5% of the In sites (1.4×10²¹ cm⁻³)", "note": "In HSE06, TASK and LAK it has a moment. In TASK and LAK its carriers are neither clearly free nor clearly bound. In TASK a band edge isn't well defined. In TASK the conduction edge is another state than in the other methods.", "r²SCAN": 0.81}]}]}